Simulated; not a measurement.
{"series": "added N, on bare RuAl(110)", "what_changes": "the coverage", "about": "These values are gathered from the members' own records, and the series may have further members that aren't given here. A pair of members is compared in the methods that have both. The methods disagree on it if two put it in opposite orders, each by more than any stated margin, and it's otherwise too close to tell if one is within that margin. Signs are counted likewise. A percentage is null where the mean size is within the margin. Agreement between methods doesn't show that they're right.", "quantities": [{"quantity": "the mean energy of 1/2 N₂(g) → N(surface), in eV", "methods_and_checks": ["r²SCAN+rVV10, on the lowest structures that a search on learned potentials and DFT's relaxations found. A mean or a change counts from the starting surface. RPBE and rev-vdW-DF2 are single points on the r²SCAN+rVV10 structures and lattice, and of those only rev-vdW-DF2 has dispersion. The cell keeps the untreated lattice, so a modified layer can be strained. Energies have no zero-point, thermal or spin–orbit terms, and none is a barrier. Against measurements, r²SCAN+rVV10 overbound atoms on metals by a mean 12% of their bonds (28% for halogens), where RPBE erred by 5%, and its shifts of levels were off by 38%. Both missed our marks."], "members": [{"member": "1.0 per nm², or 1/8 for each (1×1) cell of the unreconstructed face", "note": "The added atoms lie on the surface, and break none of its back bonds. Its own record lists a doubt.", "r²SCAN+rVV10": -0.98, "RPBE": -0.41, "rev-vdW-DF2": -0.86}, {"member": "4.0 per nm², or 1/2 for each (1×1) cell of the unreconstructed face", "note": "The added atoms lie on the surface, and break none of its back bonds. Its own record lists a doubt.", "r²SCAN+rVV10": -0.92, "RPBE": -0.34, "rev-vdW-DF2": -0.78}, {"member": "8.0 per nm², or 1 for each (1×1) cell of the unreconstructed face", "note": "Back bonds broken in the cell: 29. Added atoms that lie beneath a neighbour: 3. Atoms other than H, N, O, S and halogens that lie over 1.2 Å from the starting places that they best match: 4 Al (up to 3.1 Å) and 4 Ru (up to 2.9 Å). With so many moved, another matching of the atoms could give far fewer broken and new bonds. New bonds among the surface's own atoms: 14 Ru–Ru. Its own record lists a doubt.", "r²SCAN+rVV10": -0.53, "RPBE": 0.11, "rev-vdW-DF2": -0.46}, {"member": "12.0 per nm², or 3/2 for each (1×1) cell of the unreconstructed face", "note": "Back bonds broken in the cell: 34. Added atoms that lie beneath a neighbour: 4. Atoms other than H, N, O, S and halogens that lie over 1.2 Å from the starting places that they best match: 6 Al (up to 3.2 Å; 2 lifted by over 1.5 Å, and at most 1.7) and 4 Ru (up to 2.6 Å). With so many moved, another matching of the atoms could give far fewer broken and new bonds. New bonds among the surface's own atoms: 14 Ru–Ru and 2 Al–Al. Its own record lists a doubt.", "r²SCAN+rVV10": -0.58, "RPBE": 0.08, "rev-vdW-DF2": -0.49}, {"member": "16.0 per nm², or 2 for each (1×1) cell of the unreconstructed face", "note": "Back bonds broken in the cell: 39. Added atoms that lie beneath a neighbour: 8. Atoms other than H, N, O, S and halogens that lie over 1.2 Å from the starting places that they best match: 8 Al (up to 3.6 Å; 4 lifted by over 1.5 Å, and at most 1.9) and 4 Ru (up to 2.5 Å). With so many moved, another matching of the atoms could give far fewer broken and new bonds. New bonds among the surface's own atoms: 12 Ru–Ru. Its own record lists a doubt.", "r²SCAN+rVV10": -0.54, "RPBE": 0.12, "rev-vdW-DF2": -0.45}], "agreement": {"margin": 0.03, "all methods": {"on_each_member's_sign": {"agree": 2, "disagree": 3}, "on_each_pair's_order": {"agree": 8, "disagree": 0, "too_close_to_tell": 2}}, "RPBE against r²SCAN+rVV10": {"on_each_member's_sign": {"agree": 2, "disagree": 3}, "on_each_pair's_order": {"agree": 8, "disagree": 0, "too_close_to_tell": 2}, "mean_difference": 0.622, "mean_absolute_difference_as_percent_of_the_mean_size": 87.6, "mean_absolute_difference_in_changes_between_members_as_percent_of_their_mean_size": 20.3}, "rev-vdW-DF2 against r²SCAN+rVV10": {"on_each_member's_sign": {"agree": 5, "disagree": 0}, "on_each_pair's_order": {"agree": 8, "disagree": 0, "too_close_to_tell": 2}, "mean_difference": 0.102, "mean_absolute_difference_as_percent_of_the_mean_size": 14.4, "mean_absolute_difference_in_changes_between_members_as_percent_of_their_mean_size": 13.3}}}, {"quantity": "the change of the work function, in eV", "methods_and_checks": [{"for": ["1.0 per nm², or 1/8 for each (1×1) cell of the unreconstructed face", "4.0 per nm², or 1/2 for each (1×1) cell of the unreconstructed face"], "about": "r²SCAN+rVV10, on the lowest structures that a search on learned potentials and DFT's relaxations found. A mean or a change counts from the starting surface. RPBE and rev-vdW-DF2 are single points on the r²SCAN+rVV10 structures and lattice, and of those only rev-vdW-DF2 has dispersion. The cell keeps the untreated lattice, so a modified layer can be strained. Energies have no zero-point, thermal or spin–orbit terms, and none is a barrier. Against measurements, r²SCAN+rVV10 overbound atoms on metals by a mean 12% of their bonds (28% for halogens), where RPBE erred by 5%, and its shifts of levels were off by 38%. Both missed our marks."}, {"for": ["8.0 per nm², or 1 for each (1×1) cell of the unreconstructed face", "12.0 per nm², or 3/2 for each (1×1) cell of the unreconstructed face", "16.0 per nm², or 2 for each (1×1) cell of the unreconstructed face"], "about": "r²SCAN+rVV10, on the lowest structures that a search on learned potentials and DFT's relaxations found. A mean or a change counts from the starting surface. RPBE and rev-vdW-DF2 are single points on the r²SCAN+rVV10 structures and lattice, and of those only rev-vdW-DF2 has dispersion. The cell keeps the untreated lattice, so a modified layer can be strained. Energies have no zero-point, thermal or spin–orbit terms, and none is a barrier. Against measurements, r²SCAN+rVV10 overbound atoms on metals by a mean 12% of their bonds (28% for halogens), where RPBE erred by 5%, and its shifts of levels were off by 38%. Both missed our marks. A rebuilt layer's shift of levels depends on the structure that its search ended in, which all the methods share. In 76 such layers a second search moved it by a mean 22% (0.24 eV) in r²SCAN+rVV10, and by up to 2 eV, with a change of sign. It moved 78 plain overlayers' shifts by a mean 4%, and seven of those by 0.05 to 0.5 eV."}], "members": [{"member": "1.0 per nm², or 1/8 for each (1×1) cell of the unreconstructed face", "note": "Its own record lists a doubt.", "r²SCAN+rVV10": 0.11, "RPBE": 0.12, "rev-vdW-DF2": 0.12}, {"member": "4.0 per nm², or 1/2 for each (1×1) cell of the unreconstructed face", "note": "Its own record lists a doubt.", "r²SCAN+rVV10": 0.44, "RPBE": 0.44, "rev-vdW-DF2": 0.44}, {"member": "8.0 per nm², or 1 for each (1×1) cell of the unreconstructed face", "note": "Its own record lists a doubt.", "r²SCAN+rVV10": -0.09, "RPBE": -0.08, "rev-vdW-DF2": -0.05}, {"member": "12.0 per nm², or 3/2 for each (1×1) cell of the unreconstructed face", "note": "Its own record lists a doubt.", "r²SCAN+rVV10": -0.03, "RPBE": -0.04, "rev-vdW-DF2": 0.0}, {"member": "16.0 per nm², or 2 for each (1×1) cell of the unreconstructed face", "note": "Its own record lists a doubt.", "r²SCAN+rVV10": -1.23, "RPBE": -1.18, "rev-vdW-DF2": -1.12}], "agreement": {"margin": 0.03, "all methods": {"on_each_member's_sign": {"agree": 4, "disagree": 0, "too_close_to_tell": 1}, "on_each_pair's_order": {"agree": 10, "disagree": 0}}, "RPBE against r²SCAN+rVV10": {"on_each_member's_sign": {"agree": 4, "disagree": 0, "too_close_to_tell": 1}, "on_each_pair's_order": {"agree": 10, "disagree": 0}, "mean_difference": 0.012, "mean_absolute_difference_as_percent_of_the_mean_size": 4.2, "mean_absolute_difference_in_changes_between_members_as_percent_of_their_mean_size": 3.7}, "rev-vdW-DF2 against r²SCAN+rVV10": {"on_each_member's_sign": {"agree": 4, "disagree": 0, "too_close_to_tell": 1}, "on_each_pair's_order": {"agree": 10, "disagree": 0}, "mean_difference": 0.038, "mean_absolute_difference_as_percent_of_the_mean_size": 10.0, "mean_absolute_difference_in_changes_between_members_as_percent_of_their_mean_size": 7.1}}}, {"quantity": "the energy to take off Ru(g), in eV", "methods_and_checks": ["r²SCAN+rVV10. Each value is one local removal from the lowest structure that a search found, with ligands from within 5 Å. What stays behind was only relaxed, so a value is an upper bound, and can jump by several eV between members with the atom that was within reach and how well its hole heals. All the methods share those structures, so their agreement doesn't make such a jump a trend in etching. None has been checked against a measurement. RPBE and rev-vdW-DF2 are single points on the r²SCAN+rVV10 structures and lattice, and of those only rev-vdW-DF2 has dispersion. The cell keeps the untreated lattice, so a modified layer can be strained. Energies have no zero-point, thermal or spin–orbit terms, and none is a barrier."], "members": [{"member": "1.0 per nm², or 1/8 for each (1×1) cell of the unreconstructed face", "note": "Bonds cut: 6 Al–Ru and 1 Ru–N. Its own record lists a doubt.", "r²SCAN+rVV10": 8.21, "RPBE": 7.41, "rev-vdW-DF2": 8.52}, {"member": "4.0 per nm², or 1/2 for each (1×1) cell of the unreconstructed face", "note": "Bonds cut: 6 Al–Ru, 1 Ru–Ru and 1 Ru–N. Its own record lists a doubt.", "r²SCAN+rVV10": 8.32, "RPBE": 7.44, "rev-vdW-DF2": 8.6}, {"member": "8.0 per nm², or 1 for each (1×1) cell of the unreconstructed face", "note": "Bonds cut: 5 Ru–Ru, 2 Al–Ru and 3 Ru–N. Its own record lists a doubt.", "r²SCAN+rVV10": 6.94, "RPBE": 6.07, "rev-vdW-DF2": 7.28}, {"member": "12.0 per nm², or 3/2 for each (1×1) cell of the unreconstructed face", "note": "Bonds cut: 4 Al–Ru, 2 Ru–Ru and 2 Ru–N. Its own record lists a doubt.", "r²SCAN+rVV10": 7.43, "RPBE": 6.45, "rev-vdW-DF2": 7.7}, {"member": "16.0 per nm², or 2 for each (1×1) cell of the unreconstructed face", "note": "Bonds cut: 4 Al–Ru, 3 Ru–Ru and 2 Ru–N. Its own record lists a doubt.", "r²SCAN+rVV10": 7.16, "RPBE": 6.19, "rev-vdW-DF2": 7.57}], "agreement": {"margin": 0.03, "all methods": {"on_each_member's_sign": {"agree": 5, "disagree": 0}, "on_each_pair's_order": {"agree": 9, "disagree": 0, "too_close_to_tell": 1}}, "RPBE against r²SCAN+rVV10": {"on_each_member's_sign": {"agree": 5, "disagree": 0}, "on_each_pair's_order": {"agree": 9, "disagree": 0, "too_close_to_tell": 1}, "mean_difference": -0.9, "mean_absolute_difference_as_percent_of_the_mean_size": 11.8, "mean_absolute_difference_in_changes_between_members_as_percent_of_their_mean_size": 12.1}, "rev-vdW-DF2 against r²SCAN+rVV10": {"on_each_member's_sign": {"agree": 5, "disagree": 0}, "on_each_pair's_order": {"agree": 10, "disagree": 0}, "mean_difference": 0.322, "mean_absolute_difference_as_percent_of_the_mean_size": 4.2, "mean_absolute_difference_in_changes_between_members_as_percent_of_their_mean_size": 8.9}}}]}